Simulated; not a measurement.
{"formula": "SrAlGeF", "space_group": "P4/nmm", "property": "Seebeck coefficient against doping and temperature", "of": {"carriers": "holes"}, "method": {"name": "Boltzmann equation at a constant relaxation time, on r²SCAN's bands with spin–orbit coupling", "program": "The DFT code and BoltzTraP2 26.3.1", "known_error": "In our tests on six undoped semimetals at 300 K, it had the wrong sign in four, and missed the measured coefficients by 9 to 177 μV/K. In later tests with the DFT code on ScAs and WSi₂, whose bands overlap by over 1 eV, it had the right signs, and missed their small coefficients by up to 7 μV/K. In our tests on 18 doped crystals with gaps under 1 eV in r²SCAN, it missed 76 measured coefficients by 24 μV/K in the median, and nine in ten by under 100."}, "notes": ["BoltzTraP2 interpolated the bands from 541 k-points that symmetry leaves distinct, and misses further points near the edges by about 3 meV.", "Each mass is that of one parabolic band with as many holes and the same conductivity or Seebeck coefficient. Those are of the holes alone, and count the undoped crystal's own among them.", "While one sign of carrier conducts, the coefficient depends on how the relaxation time changes with energy, and not on its length. The second set of values has scattering in proportion to the density of states, which in doped crystals missed measurements by more, nearly always falling short, and sometimes had the wrong sign. Among undoped semimetals it had the measured sign in CoSi, NbP, NbAs, TaAs and ScAs, but on r²SCAN's bands not in Fe₂VAl.", "Doping only moves the Fermi level in the static crystal's bands, which is crude at 10²¹ per cm³. Phonon drag and polarons are left out, and whether the crystal can be so doped or so heated isn't calculated."], "caution": "Some of these results are doubtful; see the notes after them.", "values": {"net_doping_per_cm3": [1e+18, 1e+19, 1e+20, 1e+21], "seebeck_coefficient_microvolt_per_K": {"300 K": [43, 47, 77, 40], "600 K": [53, 56, 80, 70], "900 K": [47, 49, 72, 86]}, "seebeck_coefficient_with_scattering_by_density_of_states_microvolt_per_K": {"300 K": [-88, -88, -62, 51], "600 K": [-54, -54, -49, 67], "900 K": [-37, -37, -32, 64]}, "seebeck_coefficient_by_axis_microvolt_per_K": {"a": {"300 K": [43, 48, 77, 40], "600 K": [53, 56, 80, 70], "900 K": [47, 49, 72, 86]}, "c": {"300 K": [15, 13, 6, -85], "600 K": [11, 11, 10, -55], "900 K": [-20, -20, -15, -24]}}, "conductivity_over_relaxation_time_1e18_per_ohm_m_s": {"300 K": [15, 15, 18, 69], "600 K": [21, 21, 23, 70], "900 K": [27, 27, 29, 71]}, "conductivity_over_relaxation_time_by_axis_1e18_per_ohm_m_s": {"a": {"300 K": [23, 23, 28, 100], "600 K": [31, 31, 35, 100], "900 K": [40, 40, 43, 110]}, "c": {"300 K": [0.2, 0.2, 0.2, 0.15], "600 K": [0.18, 0.18, 0.19, 0.15], "900 K": [0.19, 0.19, 0.18, 0.15]}}, "undoped_seebeck_coefficient_microvolt_per_K": {"300 K": 43, "600 K": 53, "900 K": 46}, "undoped_seebeck_coefficient_with_scattering_by_density_of_states_microvolt_per_K": {"300 K": -88, "600 K": -53, "900 K": -37}, "undoped_seebeck_coefficient_by_axis_microvolt_per_K": {"a": {"300 K": 43, "600 K": 53, "900 K": 46}, "c": {"300 K": 15, "600 K": 11, "900 K": -20}}, "undoped_conductivity_over_relaxation_time_1e18_per_ohm_m_s": {"300 K": 15, "600 K": 21, "900 K": 27}, "undoped_conductivity_over_relaxation_time_by_axis_1e18_per_ohm_m_s": {"a": {"300 K": 23, "600 K": 31, "900 K": 40}, "c": {"300 K": 0.2, "600 K": 0.18, "900 K": 0.19}}, "undoped_carriers_of_each_sign_per_cm3": {"300 K": 6.5e+19, "600 K": 1.1e+20, "900 K": 1.6e+20}, "fermi_level_below_the_valence_band_top_eV": {"300 K": [-0.01, -0.01, 0.01, 0.16], "600 K": [-0.04, -0.04, -0.01, 0.16], "900 K": [-0.07, -0.07, -0.04, 0.15]}, "conductivity_mass_in_electron_masses": {"300 K": [0.3, 0.3, 0.3, 0.41], "600 K": [0.35, 0.35, 0.36, 0.41], "900 K": [0.38, 0.38, 0.38, 0.42]}, "seebeck_mass_in_electron_masses": {"300 K": [2.2, 2.2, 2.1, 1.4], "600 K": [1.7, 1.7, 1.7, 1.3], "900 K": [1.5, 1.5, 1.4, 1.2]}, "highest_power_factor_over_relaxation_time_1e10_W_per_m_K2_s": {"300 K": 19, "600 K": 39, "900 K": 54}, "doping_at_that_power_factor_per_cm3": {"300 K": 3e+20, "600 K": 6e+20, "900 K": 8e+20}, "seebeck_coefficient_at_that_power_factor_microvolt_per_K": {"300 K": 80, "600 K": 90, "900 K": 94}, "with_a_coefficient_of_at_least_100_microvolt_per_K": {"highest_power_factor_over_relaxation_time_1e10_W_per_m_K2_s": {"900 K": 53}, "doping_at_that_power_factor_per_cm3": {"900 K": 7e+20}, "seebeck_coefficient_at_that_power_factor_microvolt_per_K": {"900 K": 100}}, "overlap_of_these_bands_eV": 0.03}, "structure": {"origin_choice": 2, "cell": {"a": 4.107, "c": 9.396}, "sites": [["Sr", "2c", 0.25, 0.25, 0.3519], ["Al", "2a", 0.75, 0.25, 0], ["Ge", "2c", 0.25, 0.25, 0.8327], ["F", "2b", 0.75, 0.25, 0.5]], "relaxed_in": "r²SCAN", "starting_structure": "a calculated one, made by putting other elements into a structure from the Materials Project or the Crystallography Open Database and relaxing it with the learned potential PET-OMat"}, "ground_state": {"method": "r²SCAN", "program": "dft", "energy_above_hull_meV_per_atom": 0, "magnetic_order": "none"}, "notes_on_the_results": {"notes": ["The undoped crystal's own electrons and holes change the coefficient by 10 μV/K or more up to 10²⁰ per cm³ at 300 K, up to 10²⁰ at 600 K and up to 10²¹ at 900 K, and the second set's often at heavier doping and lower temperature too. Those values hang on the overlap, and on giving electrons and holes the same relaxation time. r²SCAN can close a real gap. HSE06 gives these bands no gap.", "The bands have an overlap of 0.03 eV, against a gap or overlap of under 0.05 eV without spin–orbit coupling. A narrow gap or an overlap can change much with the method, and these results with it.", "Within 0.3 eV of their top, the valence bands have maxima at a point near k = (0.06, 0, 0.02) (4 valleys) and at Γ (one valley, 0.07 eV lower). Here k is in the reciprocal axes of the conventional cell. Valleys with a barrier of under 15 meV between them count as one.", "If the real crystal has a gap, even HSE06 may leave it too narrow or closed, since the structure was relaxed without one, which can move the bonds that set it.", "The undoped values hang on the overlap, and the coefficient above all on the assumption that electrons and holes have the same relaxation time. At 300, 600 and 900 K the two sets disagree even in its sign, so the bands alone don't settle it.", "The values without an axis are for grains of all orientations side by side. It can conduct under 5% as well along c as it does at best, so the coefficient there is of little use, and a few carriers of the other sign can set it.", "The highest power factor is sought among the dopings of 10¹⁷ to 10²¹ per cm³ that give the coefficient the carriers' own sign, and leave the Fermi level within 0.5 eV of the overlap. At 300, 600 and 900 K its coefficient is under 100 μV/K in size, so the carriers' own conduction of heat would leave a poor thermoelectric.", "The remaining notes are on the crystal's structure and ground state.", "The ground state's bands, in r²SCAN, touch or overlap only slightly, and that functional can close a real gap."]}, "run_times": {"this_property": ["r²SCAN+SOC single point with band energies, 4 runs (8 atoms, 294 k-points): from 10 s (bands at 76 k-points) to 46 s (bands at 253 k-points) on 16 vCPUs, summing to 92 s.", "BoltzTraP2, band interpolation and Boltzmann transport (8 atoms, 5 bands, 541 irreducible k-points): 15 s on 4 vCPUs (Intel Xeon).", "BoltzTraP2, band interpolation and search for valleys (8 atoms, 5 bands, 541 irreducible k-points): 16 s on 4 vCPUs (Intel Xeon).", "Together these used 27 vCPU-minutes."]}}